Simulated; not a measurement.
{"title": "Selective deposition: the packing of a layer of Hhfac [hexafluoroacetylacetone (enol)] on amorphous SiO₂ with 4.1 OH per nm²", "series": [{"series": "Selective deposition: a layer of Hhfac [hexafluoroacetylacetone (enol)] on each surface", "what_changes": "the surface"}, {"series": "Selective deposition: a layer of each inhibitor on amorphous SiO₂ with 4.1 OH per nm²", "what_changes": "the inhibitor"}], "layer": "a layer of C₅HO₂F₆ from Hhfac, held by O–Si bonds, in place of some of the face's OH", "equation": "Hhfac + OH* → C₅HO₂F₆* + H₂O", "notation": "A star marks what is bound to the surface.", "method": {"slab": "The slab was cut from a glass that the learned potential PET-MAD-S 1.6 quenched from the melt, and that r²SCAN+rVV10 relaxed to zero stress. Its lower part is held, and the cut bonds there are capped with H or OH. That potential chose which silanols to condense, and annealed the top, and r²SCAN+rVV10 then chose among several forms. For this record DFT relaxed all but the 34 held atoms of the slab's 101 (Si₂₉H₁₂O₆₀), in a periodic cell of 12.05 by 12.04 Å at 91° (1.45 nm²) that is 30 Å high.", "dft": "Plane-wave PAW DFT, with a cutoff of 570 eV (around which the plane waves fade out), the Γ point alone, Gaussian smearing of 0.01 eV and a dipole correction. Each gas is one molecule in a box, at the same cutoff. Structures were converged on r²SCAN+rVV10's own forces, nearly always to 0.04 eV/Å, and to 0.1 unless a doubt says otherwise, by our optimiser, in which a learned potential only chooses the next point. Each energy is then a single point with a search for lower electronic states, magnetic ones included. The values in HSE06-D3(BJ), optB88-vdW, rev-vdW-DF2 and ωB97M-V are such single points on r²SCAN+rVV10's structures, and not those methods' own minima or saddles.", "form": "Its form is the product of a first reaction on the clean face: condensation of its O–H with the face's O–H group.", "search": "Molecules were added one at a time, from 405 starts in all, which the potential PET-MAD (PET-MAD-S 1.6, learned from r²SCAN without spin), with D3(BJ) added, relaxed and ranked. In that search each took the lowest site that was left, and the earlier ones kept theirs, though DFT may have preferred other sites at each coverage. The best were also annealed from 450 K with a second learned potential. At each listed coverage DFT took a few steps from the best few of each search, and relaxed the lowest. A lower packing may exist."}, "known_errors": ["This method's transition states missed our check against measurements: r²SCAN+rVV10 put 18 of 19, mostly of small molecules on silicon and metals, lower against the gas than experiments do, and was off by 0.38 eV on average (76% of their mean size, or 3.7 decades in a rate at 250 °C), and rev-vdW-DF2 by 0.30 eV (59%). A second check judged r²SCAN+rVV10's mean errors by pass marks that we fixed beforehand. Its measurements are mostly of small molecules, and its desorptions mostly of weakly bound ones, near 200 K. The 55 free-energy barriers to desorption from metals were 22% off, mostly too high, which passes, but is no better than guessing one value for all (rev-vdW-DF2 was 30% off, mostly too low, and misses). Without Au and Ag r²SCAN+rVV10's error is 32%, which would miss. The 31 on bare oxides and graphite were 18% off, which passes (rev-vdW-DF2 was 29% off, and misses). The 20 prefactors of desorption were 1.5 decades off, mostly too high, which only just passes, but is no better than guessing one value for all. The 16 free-energy barriers to a first reaction on metals were 26% off, mostly too low, which misses (rev-vdW-DF2 was 26% off, mostly too low, and misses). The 14 free-energy barriers to a layer's decomposition on metals were 51% off, mostly too high, which misses, and is no better than guessing one value for all (rev-vdW-DF2 was 50% off, and misses). The worst was four times too high, in a perfect layer that left its fragments no free site, and 3 more layers gave no value. The 10 chances that a precursor reacts at a collision were 4.2 decades off, too high in 8, which misses, and is no better than guessing one value for all (rev-vdW-DF2 was 4.0 decades off, too high in 8, and misses). About half of those references are our estimates from the dose that saturates a face, whereas the calculation is for its best site. The 12 chances that H₂ or CH₄ reacts at a collision with a metal were 1.6 decades off, too high in 12, which passes (rev-vdW-DF2 was 1.0 decades off, too high in 10, and passes). The 43 full layers' densities were 27% off, which misses. On metals the outcome was right for 42 of 43 molecules that react on heating, and 18 of 27 that leave whole, which misses. Another 5 of its slowest cases hadn't ended. No rate was checked for a precursor of Mo, Ru or Hf, on a native oxide, or for any precursor on a layer.", "Of 30 random early layers that were searched again, twice as hard and from another seed, 28 (nine on conductors) were compared in r²SCAN+rVV10, as the other two had since been given another form. The full layer's count changed in 10 (36%), by one molecule in seven and by two in three, so its density is rough. At the same coverage the mean energy of adding moved by 0.05 eV on average (4% of its mean size), either way. The first molecule's moved by over 0.1 eV in five, and by 0.69 eV (32%) at most.", "This is one patch of 1.5 nm² of one glass, whose sites differ from each other and from other patches'. It has strained small rings, and hollows about 5 Å deep.", "Every molecule takes one form, that of the first on the clean face, and counts only if it lies about as close to the face as that. Later reactions, such as further bonds to the face or cross-links, are left out, as are the barriers to adding each molecule. The cell holds a whole number of molecules, so the density comes in steps of 0.69 per nm². A real layer has disorder and gaps that so small a cell can't show.", "Energies are electronic ones, extrapolated to no smearing, with no zero-point, thermal or entropy terms and no spin–orbit coupling. They hold for this slab and coverage, and the slab's size wasn't varied for this case.", "These are calculated steps on ideal slabs, and no forecast of whether or where a film grows, even where the methods agree. A rule that we built on such steps called 22 of 50 published cases of selective deposition rightly (44%), where always saying “no selectivity” gets 25.", "The SiO₂ slab isn't in its lowest form. The values here count from the slab as it was prepared, unless they say otherwise."], "coverages": {"about": "An energy of adding is the equation's, for each molecule that was added since the row before, and is negative where that is favourable. Heights are those of each molecule's top atom above the clean face's four highest heavy atoms. The hidden share and the widest opening (a circle's diameter) are of the molecules' van der Waals spheres, seen from straight above. The spacing is the mean distance to the nearest molecule's foot. Charges are Bader's, for each molecule's largest fragment. All but the energies are r²SCAN+rVV10's.", "in_order": [{"molecules": 0, "per_nm2": 0.0, "protons_on_the_face": {"O–H": 6}, "dipole_e_Å": -0.49, "levels_from_the_vacuum_eV": {"highest_filled": -8.16, "lowest_empty": -1.93}}, {"molecules": 1, "per_nm2": 0.7, "energy_of_adding_eV": {"r²SCAN+rVV10": 0.0, "rev-vdW-DF2": 0.1, "optB88-vdW": -0.19, "HSE06-D3(BJ)": 0.01, "ωB97M-V": -0.12}, "bonds_to_the_face": {"O–Si": {"for_each_molecule": 1.0, "mean_Å": 1.65}}, "hydrogen_bonds": {"the face's O–H to its O": {"for_each_molecule": 1.0, "mean_Å": 1.74}}, "heights_Å": [2.3], "spacing_Å": 12.0, "hidden_share": 0.3, "widest_opening_Å": 7.9, "charge_e": -0.86, "protons_on_the_face": {"O–H": 5}, "dipole_e_Å": -0.69, "levels_from_the_vacuum_eV": {"highest_filled": -7.91, "lowest_empty": -4.55}}, {"molecules": 2, "per_nm2": 1.4, "bonds_to_the_face": {"O–Si": {"for_each_molecule": 1.0, "mean_Å": 1.64}}, "hydrogen_bonds": {"the face's O–H to its O": {"for_each_molecule": 0.5, "mean_Å": 1.68}}, "heights_Å": [2.3, 3.4], "spacing_Å": 6.7, "hidden_share": 0.58, "widest_opening_Å": 4.6, "charge_e": -0.87, "protons_on_the_face": {"O–H": 4}, "dipole_e_Å": -0.65, "levels_from_the_vacuum_eV": {"highest_filled": -7.14, "lowest_empty": -4.45}}, {"molecules": 3, "per_nm2": 2.1, "bonds_to_the_face": {"O–Si": {"for_each_molecule": 1.0, "mean_Å": 1.66}}, "hydrogen_bonds": {"the face's O–H to its O": {"for_each_molecule": 1.0, "mean_Å": 1.97}}, "heights_Å": [3.3, 4.4, 4.6], "spacing_Å": 3.8, "hidden_share": 0.69, "widest_opening_Å": 3.7, "charge_e": -0.86, "protons_on_the_face": {"O–H": 3}, "dipole_e_Å": -0.15, "levels_from_the_vacuum_eV": {"highest_filled": -7.54, "lowest_empty": -4.17}}, {"molecules": 4, "per_nm2": 2.8, "is": "the full layer", "bonds_to_the_face": {"O–Si": {"for_each_molecule": 1.0, "mean_Å": 1.66}}, "hydrogen_bonds": {"the face's O–H to its O": {"for_each_molecule": 0.5, "mean_Å": 1.79}}, "heights_Å": [3.5, 4.4, 4.6, 4.9], "spacing_Å": 4.0, "hidden_share": 0.89, "widest_opening_Å": 2.5, "charge_e": -0.86, "protons_on_the_face": {"O–H": 2}, "dipole_e_Å": -0.33, "levels_from_the_vacuum_eV": {"highest_filled": -7.28, "lowest_empty": -4.3}}, {"molecules": 5, "per_nm2": 3.4, "is": "one more than the full layer", "bonds_to_the_face": {"O–Si": {"for_each_molecule": 1.0, "mean_Å": 1.64}}, "hydrogen_bonds": {"the face's O–H to its O": {"for_each_molecule": 0.2, "mean_Å": 1.68}}, "heights_Å": [3.9, 4.3, 4.6, 4.7, 4.9], "spacing_Å": 3.8, "hidden_share": 0.98, "widest_opening_Å": 0.6, "charge_e": -0.86, "protons_on_the_face": {"O–H": 1}, "dipole_e_Å": -0.69, "levels_from_the_vacuum_eV": {"highest_filled": -7.38, "lowest_empty": -4.42}}]}, "full_layer": {"criterion": "By our own criterion the layer is full once further molecules would each gain over 0.5 eV less than the first, on average. That is the least limit that we use.", "molecules": 4, "per_nm2": 2.8, "count_by_each_method_among_the_listed_coverages": {"r²SCAN+rVV10": 4, "rev-vdW-DF2": 4, "optB88-vdW": 4, "HSE06-D3(BJ)": 3, "ωB97M-V": 4}}, "values": [{"quantity": "the energy of adding the first molecule", "eV": {"r²SCAN+rVV10": 0.0, "rev-vdW-DF2": 0.1, "optB88-vdW": -0.19, "HSE06-D3(BJ)": 0.01, "ωB97M-V": -0.12}, "agreement": "The slab's 5 methods with dispersion disagree on the sign, and span 0.29 eV."}, {"quantity": "the mean energy of adding a molecule, up to the full layer", "eV": {"r²SCAN+rVV10": 0.23, "rev-vdW-DF2": 0.36, "optB88-vdW": 0.07, "HSE06-D3(BJ)": 0.34, "ωB97M-V": 0.1}, "agreement": "The slab's 5 methods with dispersion agree on the sign, and span 0.29 eV, or 126% of r²SCAN+rVV10's value."}], "structure": {"about": "The full layer as r²SCAN+rVV10 relaxed it, in Å, without the hydrogens on carbon. The vacuum lies along +z.", "cell_in_the_plane": [[12.05, 0.0], [-0.18, 12.04]], "molecules": ["O 7.10 6.17 15.30; C 6.32 6.22 16.34; C 6.65 6.10 17.65; C 8.01 5.87 18.07; O 8.95 5.60 17.35; C 8.25 5.98 19.60; F 9.52 5.77 19.91; F 7.50 5.06 20.25; F 7.89 7.19 20.06; C 4.89 6.51 15.91; F 4.01 6.36 16.91; F 4.80 7.78 15.47; F 4.53 5.70 14.91", "O 7.18 2.90 16.08; C 6.88 2.63 17.34; C 7.78 2.47 18.33; C 9.22 2.55 18.14; O 9.82 2.90 17.14; C 10.04 2.15 19.39; F 9.84 0.85 19.67; F 9.65 2.85 20.47; F 11.34 2.35 19.20; C 5.38 2.55 17.62; F 4.71 3.28 16.73; F 4.95 1.29 17.55; F 5.10 3.01 18.85", "O 11.45 0.70 15.71; C 11.91 -0.05 16.67; C 11.24 -0.95 17.45; C 9.88 -1.24 17.20; O 9.29 -0.90 16.18; C 9.01 -2.00 18.24; F 8.56 -3.14 17.71; F 7.95 -1.23 18.53; F 9.65 -2.26 19.37; C 13.40 0.18 16.98; F 14.05 0.59 15.89; F 13.55 1.10 17.94; F 13.97 -0.95 17.41", "O 11.58 5.47 15.96; C 12.48 5.29 16.91; C 12.69 6.01 18.03; C 11.97 7.21 18.42; O 11.02 7.73 17.87; C 12.55 7.85 19.71; F 12.34 7.04 20.76; F 12.00 9.03 19.97; F 13.88 8.03 19.59; C 13.38 4.11 16.59; F 14.19 4.45 15.56; F 14.14 3.75 17.62; F 12.66 3.06 16.19"], "atoms_of_the_face_that_they_are_bonded_to": "Si 10.32 0.61 14.48; Si 8.51 5.78 14.54; Si 7.41 1.90 14.78; Si 11.23 6.68 14.90"}, "notes_on_the_results": {"doubts": ["By r²SCAN+rVV10 this form wouldn't be taken up in 100 s at 100 Pa and then stay for a second, between 100 and 300 °C, so the layer may not form.", "At 200 °C, with the inhibitor at 100 Pa and what it gives off at 0.1 Pa, this layer's free energy is about 0.9 eV a cell above that of a layer of 1 molecule, by r²SCAN+rVV10 and a lone molecule's thermal terms. So it would fill only with more of the inhibitor, or less of that gas."]}, "run_times": ["search for a layer's packing with the learned potential PET-MAD and D3(BJ), 6 runs (115 to 185 atoms): 389 to 666 s each on 32 vCPUs (AMD EPYC, Intel Xeon).", "r²SCAN+rVV10 relaxation, with the learned potential PET-MAD choosing the steps, 3 runs (101 to 137 atoms): 21 to 201 s each on 16 vCPUs (AMD EPYC, Intel Xeon).", "r²SCAN+rVV10 single point, with a search for lower electronic states, 8 runs (101 to 161 atoms): 65 to 162 s each on 16 vCPUs (AMD EPYC).", "anneals by molecular dynamics, and relaxations with a learned potential, and not DFT, 5 runs (113 to 161 atoms): 73 to 149 s each on one shared H100.", "r²SCAN+rVV10 start of a relaxation, with the learned potential PET-MAD choosing the steps, 25 runs (113 to 161 atoms): 48 to 126 s each on 16 vCPUs (AMD EPYC).", "r²SCAN+rVV10 relaxation of a molecule in the DFT code, with the learned potential PET-MAD choosing the steps, 2 runs (3 to 15 atoms): 26 to 44 s each on 8 vCPUs (AMD EPYC, Intel Xeon).", "r²SCAN+rVV10 single point of a molecule in the DFT code, with a search for lower electronic states, 2 runs (3 to 15 atoms): 27 to 59 s each on 8 vCPUs (AMD EPYC).", "search for a layer's weakest molecule with the learned potential PET-MAD and D3(BJ) (157 atoms): 84 s on 16 vCPUs (AMD EPYC).", "rev-vdW-DF2 single point, with a search for lower electronic states, 7 runs (101 to 161 atoms): 34 to 74 s each on 16 vCPUs (AMD EPYC).", "optB88-vdW single point, with a search for lower electronic states, 7 runs (101 to 161 atoms): 37 to 79 s each on 16 vCPUs (AMD EPYC).", "HSE06-D3(BJ) single point, with a search for lower electronic states, 5 runs (101 to 161 atoms): 13 to 17 s each on one H200.", "ωB97M-V single point, with a search for lower electronic states, 4 runs (101 to 161 atoms): 29 to 47 s each on one H100.", "ωB97M-V single point, with a search for lower electronic states, 3 runs (137 to 149 atoms): 37 to 39 s each on one H200.", "HSE06-D3(BJ) single point, with a search for lower electronic states, 2 runs (137 to 149 atoms): 17 to 20 s each on one H100.", "rev-vdW-DF2 single point of a molecule in the DFT code, with a search for lower electronic states, 2 runs (3 to 15 atoms): 22 to 40 s each on 8 vCPUs (AMD EPYC).", "optB88-vdW single point of a molecule in the DFT code, with a search for lower electronic states, 2 runs (3 to 15 atoms): 19 to 43 s each on 8 vCPUs (AMD EPYC, Intel Xeon).", "HSE06-D3(BJ) single point of a molecule in the DFT code, with a search for lower electronic states (15 atoms): 14 s on one H100.", "ωB97M-V single point of a molecule in the DFT code, with a search for lower electronic states (15 atoms): 22 s on one H100.", "HSE06-D3(BJ) single point of a molecule in the DFT code, with a search for lower electronic states (3 atoms): 19 s on 8 vCPUs (Intel Xeon).", "ωB97M-V single point of a molecule in the DFT code, with a search for lower electronic states (3 atoms): 48 s on 8 vCPUs (AMD EPYC)."]}